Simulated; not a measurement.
{"formula": "LaYO2Te", "space_group": "I4mm", "property": "Pockels effect", "method": {"name": "r²SCAN perturbation theory for χ⁽²⁾, the Raman tensors, the Born charges and the vibrations at Γ, in a clamped cell at 0 K and at low optical frequency", "program": "The DFT code, with our own scripts for combining those by Veithen, Gonze and Ghosez's formula", "known_error": "In our tests on ten bulk crystals with gaps over 1.5 eV in r²SCAN, a main entry was typically 16% from the measured one and 0.6 to 1.3 times it, but three or four times off against films of AlN and GaN, and other entries were rougher."}, "notes": ["r is in Voigt's notation, with x, y and z along a, b and c. Symmetry gives the entries that aren't listed, and all change sign in the inverted crystal.", "Each largest value is over all polarisations of the light and directions of the field. The field's sense, which isn't given, is the one that makes r positive, and its parts' signs follow that.", "A field E changes the refractive index n by −n³rE/2.", "The values leave out spin–orbit coupling.", "The remaining notes are on the crystal's structure and ground state.", "The gap in r²SCAN is typically 20 to 30% too narrow, by our tests."], "structure": {"cell": {"a": 4.024, "c": 12.85}, "sites": [["La", "2a", 0, 0, 0], ["Y", "2a", 0, 0, 0.3224], ["O", "4b", 0, 0.5, 0.4023], ["Te", "2a", 0, 0, 0.6629]], "relaxed_in": "r²SCAN", "starting_structure": "a calculated one from the Alexandria database"}, "values": {"largest_r_pm_per_V": 1.89, "largest_n3r_pm_per_V": 24.4, "largest_n3r_over_the_permittivity_along_the_field_pm_per_V": 1.61, "of_the_largest_r": {"light_polarised": "along c", "field": "along c", "electrons_part_pm_per_V": 0.37, "ions_part_pm_per_V": 1.53, "clamped_permittivity_along_the_field": 15.2, "vibrations_that_give_most": [{"frequency_cm-1": 103, "part_pm_per_V": 1.84, "kinetic_energy": "66% on Te, 20% on La and 14% on Y"}, {"frequency_cm-1": 423, "part_pm_per_V": -0.29, "kinetic_energy": "91% on O"}]}, "r_pm_per_V": {"r33": 1.89, "r51": -0.8, "r13": -0.44}, "electrons_parts_pm_per_V": {"r33": 0.37, "r51": -0.22, "r13": -0.18}, "ions_parts_pm_per_V": {"r33": 1.53, "r51": -0.58, "r13": -0.26}, "refractive_indices_for_light_polarised": {"across c": 2.588, "along c": 2.345}}, "ground_state": {"method": "r²SCAN", "program": "dft", "energy_above_hull_meV_per_atom": 21, "magnetic_order": "none"}, "notes_on_the_results": {"notes": ["The electrons' response keeps r²SCAN's own gap, which is about 2.0 eV on its k-mesh, though a mesh can miss the band edges. The cell is clamped, as above its acoustic resonances, so the part that a piezoelectric strain adds is left out.", "The product n³r is largest for about the same light and field as r.", "The ratio of n³r to the clamped permittivity along the field is largest for about the same light and field as r."]}, "run_times": {"this_property": ["r²SCAN DFPT Raman tensors and χ⁽²⁾ with their ground state (5 atoms, 6×6×6 k-mesh, 11×11×11 k-mesh for the density and further k-points of its own for the field's response): 2.9 min on 16 vCPUs (Intel Xeon).", "r²SCAN DFPT Γ-point phonons, permittivity and Born charges with their ground state (5 atoms, 147 k-points, further k-points of its own for the field's response): 41 s on 4 vCPUs (AMD EPYC).", "Together these used 49 vCPU-minutes."]}}